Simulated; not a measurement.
{"formula": "EuCuScSeS2", "space_group": "Cmcm", "property": "magnetic ground state among collinear orders", "method": {"name": "r²SCAN", "program": "dft", "known_error": "On compounds whose moments are Eu's in our tests, it told rightly whether a magnet has a net moment or is an antiferromagnet in 40 of 65, gave a net moment to 25 of the 51 antiferromagnets, and gave moments to all 6 that have no magnetic order. Its competing phases and elements may have used any of our builds. Put on one zero, their energies agreed within 0.13 meV per atom in nine of ten, but about one magnetic run in fifty ended in another state."}, "notes": ["The moments are spins alone, and a site's is that within a sphere whose radius is about 0.4 of its atom's shortest bond.", "r²SCAN can make the volume of a compound of divalent Eu 5% too small.", "r²SCAN puts europium's filled 4f states too high, so the real gap may be much wider than r²SCAN's."], "caution": "Some of these results are doubtful; see the notes after them.", "structure": {"cell": {"a": 3.843, "b": 12.97, "c": 10.007}, "sites": [["Eu", "4c", 0, 0.2352, 0.25], ["Cu", "4c", 0, 0.5278, 0.25], ["Sc", "4a", 0, 0, 0], ["Se", "4c", 0, 0.9145, 0.25], ["S", "8f", 0, 0.3703, 0.5641]], "relaxed_in": "r²SCAN", "starting_structure": "a calculated one from the Open Quantum Materials Database"}, "values": {"magnetic_order": "ferromagnetic", "kind_of_order_is_decided_in_this_method": false, "net_moment_μB_per_formula_unit": 7.0, "magnetisation_T": 0.65, "site_moments_μB": {"Eu": 6.83, "Sc": 0.04}, "list_of_orders": [{"order": "spins opposed in none of the Eu–Eu pairs at 3.84 Å, half at 5.37 Å and none at 6.76 Å", "energy_meV_per_magnetic_atom": -0.1}, {"order": "parallel spins", "energy_meV_per_magnetic_atom": 0}, {"order": "spins opposed in none of the Eu–Eu pairs at 3.84 Å, all at 5.37 Å and none at 6.76 Å", "energy_meV_per_magnetic_atom": 0.1}, {"order": "spins opposed in none of the Eu–Eu pairs at 3.84 Å, none at 5.37 Å and all at 6.76 Å", "energy_meV_per_magnetic_atom": 0.9}, {"order": "spins opposed in all of the Eu–Eu pairs at 3.84 Å, half at 5.37 Å and half at 6.76 Å", "energy_meV_per_magnetic_atom": 7.0}]}, "ground_state": {"method": "r²SCAN", "program": "dft", "energy_above_hull_meV_per_atom": 22}, "notes_on_the_results": {"notes": ["By their coarse meshes of k-points, the list's energies can be several meV off.", "The magnetic order is undecided, since the lowest states are too close to rank with confidence. One of them has opposed spins and no net moment, and the values are for another.", "This is the lowest state found from eight collinear starts. The list's distances and energies, per Eu, are from rougher runs with fewer k-points, on the structure relaxed from parallel spins. The differences below zero are too small for those runs to tell, and the lowest had no final run. The list leaves out further states, from +1.0 up."]}}